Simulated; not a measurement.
{"formula": "HfMnRuAl", "space_group": "F-43m", "property": "magnetocrystalline anisotropy and orbital moments", "method": {"name": "r²SCAN with spin–orbit coupling, by second variation with a local stand-in for r²SCAN's exchange–correlation kernel in the spins' response", "program": "dft", "known_error": "We haven't tested its orbital moments against measurements."}, "notes": ["Orbital moments are means over a site's atoms, within atomic spheres, in second variation, and positive where parallel to the atom's spin.", "The finest k-mesh has 729 points, with 47 empty bands and a smearing of 0.1 eV.", "The remaining notes are on the crystal's structure and ground state.", "r²SCAN can give a metal moments that are too large, or that the real one lacks, and can choose the wrong order."], "values": {"anisotropy_constant_MJ_per_m3": null, "spin_magnetisation_T": 0.69, "orbital_moments_μB": {"spins along a": {"Hf": -0.014, "Mn": -0.009, "Ru": 0.009}}}, "structure": {"cell": {"a": 6.305}, "sites": [["Hf", "4a", 0, 0, 0], ["Mn", "4c", 0.25, 0.25, 0.25], ["Ru", "4d", 0.75, 0.75, 0.75], ["Al", "4b", 0.5, 0.5, 0.5]], "relaxed_in": "r²SCAN", "starting_structure": "a calculated one from the Open Quantum Materials Database"}, "ground_state": {"method": "r²SCAN", "program": "dft", "energy_above_hull_meV_per_atom": 69, "magnetic_order": "ferromagnetic"}, "notes_on_the_results": {"notes": ["Spin–orbit coupling is added to the collinear state by second variation. In r²SCAN the spin moments within atomic spheres are Hf −0.17, Mn 3.70, Ru 0.36, Al −0.06 μB.", "The crystal and its order are cubic, so to second order in the coupling no direction is favoured. The fourth-order constant that is left isn't calculated. In a metal it is usually some hundredths of a MJ/m³, but can be much more where an atom has a large orbital moment."]}, "run_times": {"this_property": ["r²SCAN single point with force-theorem magnetic anisotropy (4 atoms, 9×9×9 k-mesh, spin-polarised): 65 s on 4 vCPUs (Intel Xeon)."]}}